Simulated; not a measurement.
{"formula": "BaCa(CO3)2", "space_group": "P321", "property": "Seebeck coefficient against doping and temperature", "of": {"carriers": "electrons"}, "method": {"name": "Boltzmann equation at a constant relaxation time, on r²SCAN's bands with spin–orbit coupling", "program": "The DFT code and BoltzTraP2 26.3.1", "known_error": "In our only tests with gaps over 1 eV in r²SCAN, on three oxides and TiCoSb, whose gaps reach 2.2 eV, it fell short of all 14 measured coefficients, typically by a third."}, "notes": ["BoltzTraP2 interpolated the bands from 49 k-points that symmetry leaves distinct, and misses further points near the edges by about 1 meV.", "Each mass is that of one parabolic band with as many electrons and the same conductivity or Seebeck coefficient.", "The values without an axis are for grains of all orientations side by side.", "While one sign of carrier conducts, the coefficient depends on how the relaxation time changes with energy, and not on its length. The second set of values has scattering in proportion to the density of states, which in doped crystals missed measurements by more, nearly always falling short, and sometimes had the wrong sign.", "The highest power factor is sought among the dopings of 10¹⁷ to 10²¹ per cm³ that give the coefficient the carriers' own sign, and leave the Fermi level within 0.5 eV of the gap.", "Doping only moves the Fermi level in the static crystal's bands, which is crude at 10²¹ per cm³. Phonon drag and polarons are left out, and whether the crystal can be so doped or so heated isn't calculated.", "The remaining notes are on the crystal's structure and ground state.", "The gap in r²SCAN is typically 20 to 30% too narrow, by our tests."], "structure": {"cell": {"a": 8.69, "c": 6.125}, "sites": [["Ba", "3e", 0.3122, 0, 0], ["Ca", "3f", 0.6387, 0, 0.5], ["C", "2c", 0, 0, 0.2656], ["C", "2d", "1/3", "2/3", 0.1833], ["C", "2d", "1/3", "2/3", 0.6439], ["O", "6g", 0.0051, 0.8547, 0.2593], ["O", "6g", 0.1791, 0.6539, 0.1807], ["O", "6g", 0.1902, 0.5139, 0.6401]], "relaxed_in": "r²SCAN", "starting_structure": "a measured one from the Crystallography Open Database"}, "values": {"net_doping_per_cm3": [1e+18, 1e+19, 1e+20, 1e+21], "seebeck_coefficient_microvolt_per_K": {"300 K": [-501, -305, -129, -29], "600 K": [-591, -394, -204, -53], "900 K": [-641, -443, -248, -76]}, "seebeck_coefficient_with_scattering_by_density_of_states_microvolt_per_K": {"300 K": [-449, -256, -91, -4], "600 K": [-539, -342, -156, -19], "900 K": [-589, -391, -199, -38]}, "seebeck_coefficient_by_axis_microvolt_per_K": {"a": {"300 K": [-500, -304, -128, -23], "600 K": [-589, -391, -201, -38], "900 K": [-633, -435, -240, -54]}, "c": {"300 K": [-502, -306, -130, -38], "600 K": [-596, -398, -210, -75], "900 K": [-654, -456, -263, -104]}}, "conductivity_over_relaxation_time_1e18_per_ohm_m_s": {"300 K": [0.026, 0.26, 2.5, 20], "600 K": [0.024, 0.24, 2.4, 19], "900 K": [0.022, 0.22, 2.2, 17]}, "conductivity_over_relaxation_time_by_axis_1e18_per_ohm_m_s": {"a": {"300 K": [0.025, 0.25, 2.4, 19], "600 K": [0.023, 0.23, 2.3, 17], "900 K": [0.021, 0.21, 2.0, 14]}, "c": {"300 K": [0.027, 0.27, 2.6, 24], "600 K": [0.026, 0.26, 2.6, 23], "900 K": [0.025, 0.25, 2.5, 23]}}, "fermi_level_above_the_conduction_band_bottom_eV": {"300 K": [-0.09, -0.02, 0.06, 0.3], "600 K": [-0.23, -0.11, 0.03, 0.29], "900 K": [-0.39, -0.21, -0.02, 0.27]}, "conductivity_mass_in_electron_masses": {"300 K": [1.1, 1.1, 1.1, 1.4], "600 K": [1.2, 1.2, 1.2, 1.5], "900 K": [1.3, 1.3, 1.3, 1.6]}, "seebeck_mass_in_electron_masses": {"300 K": [1.1, 1.1, 1.1, 0.97], "600 K": [1.1, 1.1, 1.1, 0.9], "900 K": [1.0, 1.0, 1.0, 0.87]}, "highest_power_factor_over_relaxation_time_1e10_W_per_m_K2_s": {"300 K": 4.1, "600 K": 11, "900 K": 16}, "doping_at_that_power_factor_per_cm3": {"300 K": 9e+19, "600 K": 2e+20, "900 K": 3e+20}, "seebeck_coefficient_at_that_power_factor_microvolt_per_K": {"300 K": -136, "600 K": -145, "900 K": -164}, "gap_of_these_bands_eV": 4.79}, "ground_state": {"method": "r²SCAN", "program": "dft", "energy_above_hull_meV_per_atom": 0, "magnetic_order": "none"}, "notes_on_the_results": {"notes": ["The bands have a gap of 4.79 eV, against a gap of 4.79 eV without spin–orbit coupling.", "Within 0.3 eV of their bottom, the conduction bands have minima at Γ (one valley)."]}, "run_times": {"this_property": ["r²SCAN+SOC single point with band energies, 2 runs (30 atoms, 36 k-points): 40 s (bands at 24 k-points) and 70 s (bands at 53 k-points) on 16 vCPUs (AMD EPYC).", "BoltzTraP2, band interpolation and Boltzmann transport (30 atoms, 28 bands, 49 irreducible k-points): 7 s on 4 vCPUs (AMD EPYC).", "BoltzTraP2, band interpolation and search for valleys (30 atoms, 28 bands, 49 irreducible k-points): 3 s on 4 vCPUs (AMD EPYC).", "Together these used 30 vCPU-minutes."]}}